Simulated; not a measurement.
{"formula": "RuAsTe", "space_group": "P2_1/c", "property": "elastic stiffness", "method": {"name": "r²SCAN, from the stresses under strains of about 1% with the atoms relaxed, at 0 K", "program": "dft", "known_error": "In our tests of r²SCAN on semiconductors and insulators without moments, the bulk modulus was typically 6% from the measured one (167 crystals), and the shear modulus 4%, mostly too high (57). The strained cells have tetrahedra with Blöchl's correction."}, "notes": ["The constants are the independent ones, in Voigt's notation, with x along a and y in the plane of a and b.", "The first three moduli are a polycrystal's, as Hill's means of Reuss's and Voigt's bounds, and they give the sound speeds and the Debye temperature. The hydrostatic bulk modulus is a single crystal's, in the limit of zero pressure. The minimum conductivity is Cahill's estimate of what vibrations alone would carry in the same solid fully disordered, at high temperature, and isn't the crystal's.", "An elastically stable crystal can still have unstable vibrations.", "The values leave out spin–orbit coupling.", "The remaining notes are on the crystal's structure and ground state.", "A crystal with this formula and space group has been made, but this one began from another, predicted structure, and needn't have the same arrangement of atoms."], "caution": "The crystal's structure or ground state is in some doubt; see the notes after the results.", "structure": {"cell": {"a": 6.357, "b": 6.332, "c": 6.471, "beta": 113.44}, "sites": [["Ru", "4e", 0.2361, 0.0077, 0.2115], ["As", "4e", 0.3585, 0.1365, 0.6153], ["Te", "4e", 0.1629, 0.6283, 0.3144]], "relaxed_in": "r²SCAN", "starting_structure": "a guess, made by putting other elements into a known structure and scaling its cell"}, "values": {"bulk_modulus_GPa": 131, "shear_modulus_GPa": 88.6, "young_modulus_GPa": 217, "poisson_ratio": 0.22, "elastically_stable": true, "elastic_constants_GPa": {"C11": 246, "C12": 65.4, "C13": 65.2, "C22": 306, "C23": 57.4, "C33": 260, "C44": 83.8, "C55": 72.9, "C66": 94.8, "C15": 9.5, "C25": -13.2, "C35": -27.7, "C46": -21.4}, "density_g_per_cm3": 8.44, "hydrostatic_bulk_modulus_GPa": 130, "bulk_modulus_bounds_GPa": [130, 132], "shear_modulus_bounds_GPa": [85.3, 91.9], "universal_anisotropy_index": 0.4, "bulk_over_shear_modulus": 1.48, "young_moduli_along_x_y_z_GPa": [216, 280, 226], "linear_compressibilities_along_x_y_z_per_TPa": [2.69, 2.22, 2.8], "longitudinal_sound_speed_km_per_s": 5.43, "transverse_sound_speed_km_per_s": 3.24, "mean_sound_speed_km_per_s": 3.59, "debye_temperature_K": 394, "minimum_lattice_thermal_conductivity_W_per_m_K": 0.9}, "measured": ["Measured: density 8.58 g/cm³ (arsenopyrite type, 298 K, X-ray density)."], "ground_state": {"method": "r²SCAN", "program": "dft", "energy_above_hull_meV_per_atom": 136, "magnetic_order": "none"}, "notes_on_the_results": {"notes": ["The remaining notes are on the crystal's structure and ground state.", "The crystal lies 136 meV per atom above another structure of this formula, one from the Materials Project in space group P2_1/c too but with its atoms arranged differently.", "In r²SCAN, a gap as narrow as this crystal's is often half the real one, or less."]}, "run_times": {"this_property": ["r²SCAN relaxation in a fixed cell for the elastic constants, 8 runs (12 atoms, 1,210 k-points): from 55 s (8 steps) to 1.9 min (6 steps) on 16 vCPUs (AMD EPYC), summing to 11 min."]}}